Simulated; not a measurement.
{"formula": "YbFe6Ga6", "space_group": "Immm", "property": "relaxed structure and formation energy", "method": {"name": "r²SCAN", "program": "dft", "known_error": "On magnetic metals in our tests, it missed measured formation enthalpies by 0.08 eV per atom and volumes by 2% on average."}, "notes": ["A learned potential took the relaxation's first steps, and DFT finished it. No distortion of lower symmetry was looked for, except any that an order of spins or orbitals brings, so the crystal may be unstable against one.", "The values with spin–orbit coupling rest on a further run, with no atom moved and the spins started along c. All the others leave it out.", "The hull is built from a list of measured and predicted phases of these elements, in the same method. Most of those were relaxed by a learned potential and then loosely by DFT, which in a few left the potential's cell as it was.", "In our tests the cohesive energies of 22 transition metals missed by 0.4 eV per atom on average, and a compound carries its elements' errors in proportion.", "The states at the Fermi level are averaged over about 0.1 eV.", "A label such as Fe1 counts that element's sites, in the structure's order.", "Our list of phases has no other structure of this formula, so none was compared.", "r²SCAN binds trivalent Yb too weakly, by about 0.6 eV for each Yb atom beyond its usual error, and divalent YbCl₂ by 0.4, in our tests against measurement. It also puts Yb's filled 4f levels too high, which narrows the gap of a compound of divalent Yb or closes it. r²SCAN puts the magnetic metals Cr, Fe and Co too low in energy beside many of their compounds, so one that has been made can seem unstable, most of all where that element is among its competing phases. In our tests, the formation energies of CoSb, Co₂P, Zr₂Co, HfCo₂, FeGe, FeSi and Cr₃Si lay about 0.1 to 0.2 eV per atom above measured ones, but those of Pt's alloys with Cr or Fe (CrPt₃, FePt, FePt₃ and Fe₃Pt) lay about as far below.", "r²SCAN can give a metal moments that are too large, or that the real one lacks, and can choose the wrong order."], "caution": "Some of these results are doubtful; see the notes after them.", "values": {"formation_energy_eV_per_atom": -0.243, "energy_above_hull_meV_per_atom": 3, "cohesive_energy_eV_per_atom": 3.86, "band_gap_eV": 0.0, "states_at_fermi_level_per_eV_per_atom": 0.5, "unenhanced_sommerfeld_coefficient_mJ_per_K2_per_mol_of_atoms": 1.19, "density_g_per_cm3": 8.41, "volume_Å3_per_atom": 14.07, "magnetic_order": "ferromagnetic", "kind_of_order_is_decided_in_this_method": true, "net_moment_μB_per_formula_unit": 12.32, "formation_energy_with_spin_orbit_eV_per_atom": -0.25, "band_gap_with_spin_orbit_eV": 0.0, "states_at_fermi_level_with_spin_orbit_per_eV_per_atom": 0.83, "dimensions_of_bonding": 3, "is_polar": false, "nearest_neighbours_Å": {"Fe–Fe": 2.49, "Fe–Ga": 2.54, "Yb–Ga": 2.81}, "neighbours": {"Yb": "8 Ga (2 at 2.81 and 6 at 2.95 Å) and 12 Fe (4 at 3.25 and 8 at 3.27 Å)", "Fe1": "4 Fe at 2.49 Å, 6 Ga (2 at 2.56, 2 at 2.60 and 2 at 2.61 Å) and 2 Yb at 3.25 Å [distorted icosahedron]", "Fe2": "4 Fe (2 at 2.49 and 2 at 2.50 Å), 6 Ga (2 at 2.54, 2 at 2.58 and 2 at 2.60 Å) and 2 Yb at 3.27 Å [icosahedron]", "Ga1": "6 Fe (4 at 2.58 and 2 at 2.60 Å), 1 Yb at 2.81 Å and 7 Ga (1 at 2.90, 2 at 3.09 and 4 at 3.19 Å)", "Ga2": "6 Fe (2 at 2.56 and 4 at 2.60 Å), 7 Ga (1 at 2.69, 2 at 2.85 and 4 at 3.19 Å) and 1 Yb at 2.95 Å", "Ga3": "6 Fe (4 at 2.54 and 2 at 2.61 Å), 5 Ga (2 at 2.85, 2 at 3.09 and 1 at 3.15 Å) and 2 Yb at 2.95 Å"}, "lowest_mixture_of_other_formulas": [{"formula": "Fe3Ga", "space_group": "Pm-3m", "share_of_atoms": 0.41, "formation_energy_eV_per_atom": -0.126, "structure_is_from": "the Materials Project"}, {"formula": "Fe3Ga4", "space_group": "C2/m", "share_of_atoms": 0.359, "formation_energy_eV_per_atom": -0.113, "structure_is_from": "the Materials Project"}, {"formula": "YbGa2", "space_group": "P6_3/mmc", "share_of_atoms": 0.231, "formation_energy_eV_per_atom": -0.668, "structure_is_from": "the Materials Project"}], "energy_above_that_mixture_meV_per_atom": 3}, "structure": {"cell": {"a": 4.995, "b": 8.524, "c": 8.593}, "sites": [["Yb", "2a", 0, 0, 0], ["Fe", "4h", 0, 0.2559, 0.5], ["Fe", "8k", 0.25, 0.25, 0.25], ["Ga", "4g", 0, 0.3299, 0], ["Ga", "4i", 0, 0, 0.3436], ["Ga", "4j", 0.5, 0, 0.1831]], "relaxed_in": "r²SCAN", "before_relaxation": {"source": "a calculated one from the Materials Project", "space_group": "Immm", "cell": {"a": 5.006, "b": 8.495, "c": 8.662}, "sites": [["Yb", "2a", 0, 0, 0], ["Fe", "4h", 0, 0.2528, 0.5], ["Fe", "8k", 0.25, 0.25, 0.25], ["Ga", "4g", 0, 0.3249, 0], ["Ga", "4i", 0, 0, 0.34], ["Ga", "4j", 0.5, 0, 0.1772]]}}, "notes_on_the_results": {"notes": ["The formation energy is relative to fcc Yb, ferromagnetic bcc Fe and α-Ga.", "The relaxed crystal is itself among the listed phases, one from the Materials Project, and the Materials Project or the COD lists a sample in its space group.", "Spin–orbit coupling's change in the states at the Fermi level is so large that it may come from a sharp peak in the density of states, and is then unreliable."]}, "run_times": {"relaxation_and_ground_state": ["r²SCAN single point, 2 runs (13 atoms): 27 s (256 k-points, light settings) and 73 s (48 k-points, spin-polarised) on 4 vCPUs (AMD EPYC).", "r²SCAN single point, 21 runs (spin-polarised): from 37 s (13 atoms, 256 k-points, light settings) to 60 min (52 atoms, 144 k-points) on 16 vCPUs, summing to 1.9 h.", "r²SCAN relaxation, 4 runs (spin-polarised): from 3.1 min (13 atoms, 256 k-points, 6 steps) to 11 min (26 atoms, 128 k-points, 6 steps) on 16 vCPUs (AMD EPYC), summing to 28 min.", "r²SCAN relaxation (52 atoms, 64 k-points, spin-polarised, 5 steps): 2.9 h on 32 vCPUs (Intel Xeon).", "r²SCAN relaxation, with its SCF unconverged (52 atoms, 64 k-points, spin-polarised): 23 min on 16 vCPUs (AMD EPYC).", "r²SCAN single point, with its SCF unconverged (52 atoms, 144 k-points, spin-polarised): 49 min on 16 vCPUs (AMD EPYC).", "r²SCAN single point, out of memory (52 atoms, 144 k-points, spin-polarised): 3 s on 32 vCPUs (AMD EPYC).", "r²SCAN single point with band energies (13 atoms, 576 k-points, bands at 228 k-points, spin-polarised): 2.9 min on 16 vCPUs (AMD EPYC).", "r²SCAN single point with density of states (13 atoms, 144 k-points, 1,152-point k-mesh for the density of states, spin-polarised): 93 s on 16 vCPUs (AMD EPYC).", "r²SCAN+SOC single point with density of states (13 atoms, 144 k-points, 1,152-point k-mesh for the density of states): 7.5 min on 16 vCPUs (AMD EPYC).", "Together these used 152 vCPU-hours."]}}